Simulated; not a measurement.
{"formula": "HfTi2Pd4Sb4", "space_group": "I-42m", "property": "Seebeck coefficient against doping and temperature", "of": {"carriers": "holes"}, "method": {"name": "Boltzmann equation at a constant relaxation time, on r²SCAN's bands with spin–orbit coupling", "program": "The DFT code and BoltzTraP2 26.3.1", "known_error": "In our tests on 18 doped crystals with gaps under 1 eV in r²SCAN, it missed 76 measured coefficients by 24 μV/K in the median, and nine in ten by under 100."}, "notes": ["BoltzTraP2 interpolated the bands from 174 k-points that symmetry leaves distinct, and misses further points near the edges by about 1 meV.", "Each mass is that of one parabolic band with as many holes and the same conductivity or Seebeck coefficient. Those are of the holes alone, and count the undoped crystal's own among them.", "The values without an axis are for grains of all orientations side by side.", "While one sign of carrier conducts, the coefficient depends on how the relaxation time changes with energy, and not on its length. The second set of values has scattering in proportion to the density of states, which in doped crystals missed measurements by more, nearly always falling short, and sometimes had the wrong sign.", "Doping only moves the Fermi level in the static crystal's bands, which is crude at 10²¹ per cm³. Phonon drag and polarons are left out, and whether the crystal can be so doped or so heated isn't calculated."], "caution": "Some of these results are doubtful; see the notes after them.", "values": {"net_doping_per_cm3": [1e+18, 1e+19, 1e+20, 1e+21], "seebeck_coefficient_microvolt_per_K": {"300 K": [604, 408, 230, 98], "600 K": [643, 527, 333, 154], "900 K": [111, 364, 377, 190]}, "seebeck_coefficient_with_scattering_by_density_of_states_microvolt_per_K": {"300 K": [486, 293, 130, 49], "600 K": [557, 426, 238, 92], "900 K": [98, 312, 303, 135]}, "seebeck_coefficient_by_axis_microvolt_per_K": {"a": {"300 K": [608, 412, 233, 99], "600 K": [667, 527, 332, 150], "900 K": [191, 404, 374, 185]}, "c": {"300 K": [597, 401, 223, 98], "600 K": [593, 528, 335, 162], "900 K": [-13, 291, 383, 200]}}, "conductivity_over_relaxation_time_1e18_per_ohm_m_s": {"300 K": [0.025, 0.25, 2.5, 23], "600 K": [0.025, 0.22, 2.2, 20], "900 K": [0.22, 0.29, 1.9, 18]}, "conductivity_over_relaxation_time_by_axis_1e18_per_ohm_m_s": {"a": {"300 K": [0.025, 0.25, 2.5, 24], "600 K": [0.025, 0.23, 2.3, 21], "900 K": [0.2, 0.29, 1.9, 18]}, "c": {"300 K": [0.025, 0.25, 2.4, 21], "600 K": [0.024, 0.21, 2.1, 19], "900 K": [0.26, 0.31, 1.9, 17]}}, "undoped_seebeck_coefficient_microvolt_per_K": {"600 K": 103, "900 K": 69}, "undoped_seebeck_coefficient_with_scattering_by_density_of_states_microvolt_per_K": {"600 K": 123, "900 K": 63}, "undoped_seebeck_coefficient_by_axis_microvolt_per_K": {"a": {"600 K": 258, "900 K": 152}, "c": {"600 K": -116, "900 K": -55}}, "undoped_conductivity_over_relaxation_time_1e18_per_ohm_m_s": {"600 K": 0.011, "900 K": 0.21}, "undoped_conductivity_over_relaxation_time_by_axis_1e18_per_ohm_m_s": {"a": {"600 K": 0.0093, "900 K": 0.19}, "c": {"600 K": 0.013, "900 K": 0.26}}, "undoped_carriers_of_each_sign_per_cm3": {"600 K": 2.7e+17, "900 K": 6.2e+18}, "fermi_level_below_the_valence_band_top_eV": {"300 K": [-0.1, -0.04, 0.03, 0.14], "600 K": [-0.28, -0.16, -0.04, 0.11], "900 K": [-0.35, -0.29, -0.13, 0.07]}, "conductivity_mass_in_electron_masses": {"300 K": [1.1, 1.1, 1.1, 1.2], "600 K": [1.3, 1.3, 1.3, 1.4], "900 K": [1.5, 1.5, 1.5, 1.6]}, "seebeck_mass_in_electron_masses": {"300 K": [2.4, 2.4, 2.7, 3.5], "600 K": [3.0, 3.0, 3.1, 3.2], "900 K": [3.0, 3.0, 3.0, 2.9]}, "highest_power_factor_over_relaxation_time_1e10_W_per_m_K2_s": {"300 K": 23, "600 K": 49, "900 K": 64}, "doping_at_that_power_factor_per_cm3": {"300 K": 8e+20, "600 K": 9e+20, "900 K": 1e+21}, "seebeck_coefficient_at_that_power_factor_microvolt_per_K": {"300 K": 111, "600 K": 160, "900 K": 190}, "gap_of_these_bands_eV": 0.72}, "structure": {"cell": {"a": 6.233, "c": 12.271}, "sites": [["Hf", "2a", 0, 0, 0], ["Ti", "4d", 0, 0.5, 0.25], ["Pd", "8i", 0.2405, 0.2405, 0.1317], ["Sb", "4c", 0, 0.5, 0], ["Sb", "4e", 0, 0, 0.2608]], "relaxed_in": "r²SCAN", "starting_structure": "a calculated one from the Open Quantum Materials Database"}, "ground_state": {"method": "r²SCAN", "program": "dft", "energy_above_hull_meV_per_atom": 5, "magnetic_order": "none"}, "notes_on_the_results": {"notes": ["The undoped crystal's own electrons and holes change the coefficient by 10 μV/K or more up to 10¹⁸ per cm³ at 600 K and up to 10¹⁹ at 900 K, and the second set's often at heavier doping and lower temperature too. Those values hang on the gap, and on giving electrons and holes the same relaxation time.", "The bands have a gap of 0.72 eV, against a gap of 0.77 eV without spin–orbit coupling.", "Within 0.3 eV of their top, the valence bands have maxima at Γ (one valley), at Γ (one valley, 0.03 eV lower), at the zone-boundary point k = (0.5, 0.5, 0) (one valley, 0.11 eV lower) and at Γ (one valley, 0.15 eV lower). Here k is in the reciprocal axes of the conventional cell. Valleys with a barrier of under 15 meV between them count as one.", "The undoped values hang on the gap, and the coefficient above all on the assumption that electrons and holes have the same relaxation time. At 300 K the gap is too wide for the sums to give them.", "The highest power factor is sought among the dopings of 10¹⁷ to 10²¹ per cm³ that give the coefficient the carriers' own sign, and leave the Fermi level within 0.5 eV of the gap. At 900 K it is still rising at one of those limits.", "The remaining notes are on the crystal's structure and ground state.", "Without spin–orbit coupling, a narrow gap in r²SCAN of a compound of Sb, Te, Hg or Tl can be too wide as well as too narrow."]}, "run_times": {"this_property": ["r²SCAN+SOC single point with band energies, 3 runs (11 atoms, 75 k-points): from 12 s (bands at 22 k-points) to 95 s (bands at 96 k-points) on 16 vCPUs, summing to 2.3 min.", "BoltzTraP2, band interpolation and Boltzmann transport (11 atoms, 28 bands, 174 irreducible k-points): 12 s on 4 vCPUs (AMD EPYC).", "BoltzTraP2, band interpolation and search for valleys (11 atoms, 28 bands, 174 irreducible k-points): 4 s on 4 vCPUs (AMD EPYC).", "Together these used 38 vCPU-minutes."]}}